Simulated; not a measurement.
{"formula": "CuAuGe", "space_group": "P4/nmm", "property": "optical response and colour of a metal", "method": {"name": "r²SCAN", "program": "dft", "known_error": "In our tests on 21 metals, its reflectance near 633 nm missed the measured one by 4 percentage points in the median, but by 19 to 28 in copper, TiN and AuAl₂, and in an earlier test by 38 in VN."}, "notes": ["The spectrum is that of independent particles, without local fields or spin–orbit coupling. The free electrons' damping isn't calculated, but taken as 0.1 eV. The transitions between bands are smeared by 0.1 eV, and their lifetimes, which would smooth peaks and dips, are left out.", "A reflectance is a flat surface's at normal incidence, and the colour is that of its mirror reflection in daylight. They and ε are means over polarisations. The film is free-standing and has that mean ε, and the sunlight is AM1.5G. The sphere is far smaller than the wavelength, and a value for a range is a mean over photon energy. The dip is the lowest clear local minimum from 390 to 750 nm, and its place is only rough.", "r²SCAN puts the filled d bands of Cu and Au too high, so any transitions from them begin too low, in a true metal by some tenths of an eV.", "The lowest plasmon is taken as the first energy at which ε₁ rises through zero with an ε₂ under 2, or under 5 if that zero is sharp. The strongest peak of energy loss can lie far higher. Over 8 eV ε₁ often grazes zero, so the plasmon can be many eV wide, and another zero could have counted. Its energy hasn't been tested against measurement."], "values": {"unscreened_plasma_energy_of_free_electrons_eV": 8.04, "least_unscreened_plasma_energy_over_polarisations_eV": 7.43, "polarisation_of_plasmon_and_onset": "across c", "lowest_plasmon_eV": 14.24, "interband_onset_eV": null, "reflectance_percent": {"450 nm": 73, "550 nm": 74, "633 nm": 69, "650 nm": 68}, "permittivity_at_633_nm": {"ε1": -13, "ε2": 25}, "dip_in_reflectance": {"wavelength_nm": 650, "reflectance_percent": 68}, "interband_ε2": {"0.5 eV": 73, "0.75 eV": 28, "1 eV": 18, "1.25 eV": 31, "1.5 eV": 29, "2 eV": 25, "3 eV": 8.4, "5 eV": 5.2}, "plasmonic_quality_−ε1/ε2_at_633_nm": 0.52, "colour_CIELAB": {"L*": 88, "a*": -2, "b*": 0, "C*": 2}, "sunlight_absorbed_by_an_opaque_piece_percent": 24, "daylight_through_a_10_nm_film_percent": 17, "width_of_hyperbolic_range_eV": 0.0, "absorption_of_a_small_sphere_in_water_um2_per_um3": {"400 to 700 nm": 12, "700 to 1350 nm": 3.3}, "mean_interband_ε2_from_800_to_2500_nm": 33}, "structure": {"origin_choice": 2, "cell": {"a": 3.929, "c": 6.203}, "sites": [["Cu", "2a", 0.75, 0.25, 0], ["Au", "2c", 0.25, 0.25, 0.296], ["Ge", "2c", 0.25, 0.25, 0.7139]], "relaxed_in": "r²SCAN", "starting_structure": "a calculated one from the Alexandria database"}, "ground_state": {"method": "r²SCAN", "program": "dft", "energy_above_hull_meV_per_atom": 113, "magnetic_order": "none"}, "notes_on_the_results": {"notes": ["The free electrons' plasma energy is 8.04 eV (8.3 across c and 7.4 along c). The plasmon is given for light polarised across c, where the crystal conducts best. With the transitions between bands, the lowest plasmon lies at 14.24 eV, where that polarisation's ε₁ rises through zero and ε₂, with the free electrons' part, is 1.3.", "Up to 8 eV, the mean ε₂ of the transitions between bands has local peaks of 76 at 0.5 eV and 34 at 1.4 eV. For light polarised across c, the ε₂ of the transitions between bands is already over 1 at 0.3 eV, the lowest energy that is looked at, so no onset is given. A clear window, in which it stays under 1 just above the plasmon, is looked for only where the plasmon lies under 5 eV.", "At 633 nm, by axis, ε is −18 + 24i across c and −2.2 + 27i along c. Depending on the polarisation, it reflects 73% across c and 60% along c, a contrast of 13 points.", "The absorption of a small sphere of it in water has no strong, clear peak between 0.5 and 5 eV, but rises to 94 μm² per μm³ by 5 eV. The sphere's plasmon needs ε₁ near −3.5 and a small ε₂."]}, "run_times": {"this_property": ["r²SCAN single point with independent-particle optics (6 atoms, 640 k-points, 320-point k-mesh for the optics, 86 bands, k·p interpolation between the k-points): 48 s on 4 vCPUs (AMD EPYC)."]}}